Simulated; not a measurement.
{"formula": "ErPaN2Se", "space_group": "I4mm", "property": "refractive index and optical absorption", "method": {"name": "r²SCAN by independent particles, moved to HSE06's gap, without excitons, local fields, phonons or spin–orbit coupling", "program": "our DFT code", "known_error": "We have no test with 4f electrons held in the core, and in our tests on 54 other crystals with direct gaps over 1.2 eV, it missed the refractive index measured below the gap by 3% on average."}, "notes": ["The onsets share the error of HSE06's gap. In our three tests on gaps that end in an empty f level, HSE06 without spin–orbit coupling lay 0 to 1.1 eV above the measured optical gap.", "The remaining notes are on the crystal's structure and ground state.", "Few compounds of Pa have been made, so a missing competing phase is likelier than usual.", "Er is calculated as trivalent, with its 4f electrons held in the core, so their moment and levels are left out. Its PAW file is pslibrary's, regenerated with an added f projector that was set by agreement with VASP.", "The gap in r²SCAN is typically 20 to 30% too narrow, by our tests.", "With spin–orbit coupling a gap in r²SCAN is usually too narrow, so it needn't be nearer the real one than the gap without.", "The ground state's values with spin–orbit coupling are our DFT code's without it, plus the changes that VASP finds in r²SCAN, since our DFT code can't add it with our PAW files that hold 4f electrons in the core."], "caution": "Some of these results are doubtful; see the notes after them.", "values": {"refractive_index_at_long_wavelengths": 2.88, "electronic_permittivity": 8.29, "refractive_index_at_589_nm": 3.18, "refractive_index_at_589_nm_by_polarisation": {"across c": 3.3, "along c": 2.92}, "birefringence_at_long_wavelengths": 0.285, "birefringence_at_589_nm": 0.385, "abbe_number": null, "onset_of_direct_absorption_at_1_per_μm_eV": 2.67, "onset_above_band_gap_eV": 0.11, "onset_of_direct_absorption_at_10_per_μm_eV": 2.96, "direct_absorption_at_589_nm_per_μm": 0, "efficiency_of_an_ideal_solar_cell_0.5_μm_thick_by_direct_absorption_percent": 8.8}, "structure": {"cell": {"a": 3.873, "c": 12.063}, "sites": [["Er", "2a", 0, 0, 0], ["Pa", "2a", 0, 0, 0.3213], ["N", "4b", 0, 0.5, 0.4029], ["Se", "2a", 0, 0, 0.6578]], "relaxed_in": "r²SCAN", "starting_structure": "a calculated one from the Alexandria database"}, "ground_state": {"method": "r²SCAN", "program": "our DFT code", "energy_above_hull_meV_per_atom": 0, "magnetic_order_without_4f_moments": "none"}, "notes_on_the_results": {"notes": ["Every transition is moved up by 0.59 eV, which makes the least direct gap 2.67 eV, as in HSE06. The band gap in HSE06 is 2.56 eV, and without phonons nothing is absorbed between the two.", "The transition across r²SCAN's least direct gap, at Γ, is weak: its Kane energy 2|p|²/m is 0.92 eV, as a mean over polarisations (1.4 across c and 0.00 along c). Several states lie at each end, and the Kane energy is summed over those at one end. The first transition at that point whose mean Kane energy is 1 eV or more lies 0.48 eV higher.", "Some polarisation reaches 1 per μm at 2.67 eV, and at 2.96 eV all of them do, a spread of 0.29 eV. By axis, it is first reached at 2.67 eV across c and 2.96 eV along c.", "Up to 10 eV, the mean ε₂, smoothed by 0.1 eV, has a peak of 13 at 3.8 eV.", "The mean index rises by 0.3547 from 656 to 486 nm, for an Abbe number of 6.1, which doesn't count, since the crystal absorbs at or near those wavelengths.", "Sunlight (AM1.5G) offers 5.5 mA/cm² above the band gap of 2.56 eV, of which a film 500 nm thick on a mirror, with no reflection at its front, absorbs 4.3 by direct transitions. With only the radiative loss of a perfect absorber with that gap, a film's efficiency would be 8.8%.", "If p, d or f levels of Pa form a band edge, spin–orbit coupling mixes them, which can brighten a weak or forbidden transition, though not one that parity forbids, and can shrink the spread between polarisations. The 4f electrons of Er are held in the core, so every transition from or to them is missing, and the real crystal can absorb light below these onsets. r²SCAN misplaces the f levels of Pa, so the transitions from or to them are unreliable.", "Spin–orbit coupling, which is left out, narrows the least direct gap by an estimated 0.29 eV, and may move the onsets by as much.", "The remaining notes are on the crystal's structure and ground state.", "The ground state's band edges weren't searched for again with spin–orbit coupling, so its gap with that may be too wide."]}, "run_times": {"this_property": ["Our DFT code, HSE06 single point with band energies (5 atoms, 147 k-points, bands at 5 k-points): 52 s on 16 vCPUs (Intel Xeon).", "Our DFT code, r²SCAN single point with independent-particle optics (5 atoms, 200 k-points, 100-point k-mesh for the optics, 61 bands, k·p interpolation between the k-points): 25 s on 4 vCPUs (Intel Xeon).", "Our DFT code, r²SCAN single point with independent-particle optics (5 atoms, 200 k-points, 1 k-point for the optics, 26 empty bands): 17 s on 4 vCPUs (Intel Xeon).", "Together these used 17 vCPU-minutes."]}}